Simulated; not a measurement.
{"formula": "CaLa2Cu2O6", "space_group": "I4/mmm", "property": "magnetic ground state among collinear orders", "method": {"name": "r²SCAN", "program": "dft", "known_error": "On insulators without a U in our tests, it told rightly whether a magnet has a net moment or is an antiferromagnet in 124 of 135, missed measured ordered moments by 0.4 μB on average, and gave an order to 9 of 22 that really have none."}, "notes": ["The moments are spins alone, and a site's is that within a sphere whose radius is about 0.4 of its atom's shortest bond."], "caution": "Some of these results are doubtful; see the notes after them.", "values": {"magnetic_order": "antiferromagnetic", "kind_of_order_is_decided_in_this_method": true, "net_moment_μB_per_formula_unit": 0.0, "site_moments_μB": {"Cu": [0.49, -0.49]}, "list_of_orders": [{"order": "the ground state's order (spins opposed in all of the Cu–Cu pairs at 3.10 Å and all at 3.80 Å)", "energy_meV_per_magnetic_atom": -71}, {"order": "spins opposed in none of the Cu–Cu pairs at 3.10 Å and all at 3.80 Å", "energy_meV_per_magnetic_atom": -65}, {"order": "no moments", "energy_meV_per_magnetic_atom": 0}]}, "structure": {"cell": {"a": 3.804, "c": 19.385}, "sites": [["Ca", "2a", 0, 0, 0], ["La", "4e", 0, 0, 0.1749], ["Cu", "4e", 0, 0, 0.42], ["O", "4e", 0, 0, 0.295], ["O", "8g", 0, 0.5, 0.0818]], "relaxed_in": "r²SCAN", "starting_structure": "a calculated one from the Open Quantum Materials Database"}, "ground_state": {"method": "r²SCAN", "program": "dft", "energy_above_hull_meV_per_atom": 9}, "notes_on_the_results": {"notes": ["By their coarse meshes of k-points, the list's energies can be several meV off.", "Spins are opposed in all of the Cu–Cu pairs at 3.10 Å and in all at 3.80 Å. The pairs that O bridges at over 140° are Cu–O–Cu at 3.80 Å (178°), all opposed.", "This is the lowest state found from nine collinear starts. The list's distances and energies, per Cu, are from rougher runs with fewer k-points, on the structure relaxed from parallel spins. With the full k-points, and relaxed only where that promised a gain, this state lies 72 meV per Cu below the state without moments. In the list, the state at 0 is a metal.", "Without a U, the gap in r²SCAN of a compound with moments on an open d shell can be several times too narrow."]}}